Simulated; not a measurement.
{"formula": "MgPt2AuO6", "space_group": "Cmmm", "property": "electric field gradients and quadrupole couplings", "method": {"name": "r²SCAN", "program": "dft", "known_error": "These runs use's own PAW data, which differ from the ground state's."}, "notes": ["The gradients are for atoms at rest. Vzz is the tensor's principal value of largest size. A coupling is the size of eQVzz/h, for the isotope's tabulated quadrupole moment Q (Stone, IAEA, INDC(NDS)-0833, 2021). A site's number counts its element's sites in the structure's order.", "Spin–orbit coupling is left out, which can move the gradients at and beside Pt and Au. In our tests it moved some heavy elements' by next to nothing, and Bi's in Bi₂Se₃ by over half."], "caution": "Some of these results are doubtful; see the notes after them.", "values": {"sites": {"Mg": {"Vzz_1e21_V_per_m2": 1.78, "asymmetry": 0.24, "isotope": "25Mg", "quadrupole_coupling_size_MHz": 8.55, "highest_NQR_line_MHz": 2.54}, "Pt": {"Vzz_1e21_V_per_m2": null}, "Au": {"Vzz_1e21_V_per_m2": 33.0, "asymmetry": 0.26, "Vzz_axis": "along c", "isotope": "197Au", "quadrupole_coupling_size_MHz": 437, "highest_NQR_line_MHz": 221}, "O1": {"Vzz_1e21_V_per_m2": -13.4, "asymmetry": 0.61, "isotope": "17O", "quadrupole_coupling_size_MHz": 8.28, "highest_NQR_line_MHz": 2.34}, "O2": {"Vzz_1e21_V_per_m2": -13.6, "asymmetry": 0.04, "isotope": "17O", "quadrupole_coupling_size_MHz": 8.43, "highest_NQR_line_MHz": 2.53}}}, "structure": {"cell": {"a": 7.044, "b": 9.957, "c": 3.315}, "sites": [["Mg", "2a", 0, 0, 0], ["Pt", "4f", 0.25, 0.25, 0.5], ["Au", "2b", 0.5, 0, 0], ["O", "4j", 0, 0.1463, 0.5], ["O", "8p", 0.213, 0.3693, 0]], "relaxed_in": "r²SCAN", "starting_structure": "a calculated one, made by putting other elements into a structure from the Materials Project or the Crystallography Open Database and relaxing it with the learned potential PET-OMat"}, "ground_state": {"method": "r²SCAN", "program": "dft", "energy_above_hull_meV_per_atom": 63, "magnetic_order": "none"}, "notes_on_the_results": {"notes": ["In 10²¹ V/m², Vzz comes out as +6.86 (asymmetry 0.07) at Pt. That isn't given as a value, since it's what is left of large parts that cancel, on which our codes have disagreed.", "By Löwdin's projections in the DFT code, Au's d orbitals hold 9.04 electrons, and dxy + dx²−y² − (dxz + dyz)/2 − dz² is −0.58, with z along the axis of Vzz. These counts move charge from anions to cations, so they compare only between sites with like neighbours, and to about 0.03 electron. A positive imbalance makes Vzz more positive, but uneven p orbitals, which aren't counted, often outweigh it.", "The gradient at Au is less sure than the known error says. Those of linear gold(I) were 11 to 38% too small, and those of square-planar gold(III) up to 1.9 mm/s off, most of all where the measured one is near zero.", "At Mg, O1 and O2, a coarser mesh of k-points may change the gradient by up to a quarter, or by 0.04 × 10²¹ V/m² where it is small."]}, "run_times": {"this_property": ["r²SCAN single point with electric field gradients (10 atoms, 3,456 k-points): 93 s on 4 vCPUs (Intel Xeon).", "r²SCAN single point with electric field gradients on a coarser k-mesh as a check (10 atoms, 1,620 k-points): 23 s on 4 vCPUs (Intel Xeon).", "r²SCAN single point (10 atoms, 768 k-points): 33 s on 4 vCPUs (AMD EPYC).", "Together these used 9.9 vCPU-minutes."]}}